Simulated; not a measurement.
{"formula": "C6H14Cl2MnN2O4", "space_group": "P2_1", "property": "orbital make-up of the electronic states", "method": {"name": "r²SCAN+rVV10, with Löwdin's projections of the states", "program": "our DFT code", "known_error": "In our tests on 61 crystals, our DFT code and VASP agreed within 0.05 eV on a centre and 1 point on a share nine times in ten, but another choice of orbitals often changes a share by 10 to 60% of itself, and typically moves a centre by 0.1 eV, or by 0.3 for an early metal's d and 0.7 for a metal's p."}, "notes": ["Our DFT code projects the states on free atoms' orbitals, made orthogonal by Löwdin's method, and our own script averages over energy, so counts and shares are approximate.", "A shell's centre is the mean energy of the middle 80% of its filled states, over all its element's atoms, and its marks are the means around their 10% and 90% points. Its count includes its share of the bonds, so a formally empty shell has one too.", "Energies are from the valence-band top, and states are counted down to −12 eV. A shell may have gaps between its marks, so its centre is a mean and needn't be a level. Weight in a distant band can pull a mark far out, and the centre too.", "The shares of the highest filled and the lowest empty state are means over any states that are degenerate with them. Those within 0.3 eV can differ, since a flatter band nearby can outweigh that state.", "The rest of the states lies in shells that aren't named, such as most elements' outer s, or in no orbital, as between the atoms. Most metals' empty p shells aren't projected on, so their neighbours' counts and shares take in part of that weight.", "The remaining notes are on the crystal's structure and ground state.", "Without a U, the gap in r²SCAN+rVV10 of a compound with moments on an open d shell can be several times too narrow.", "r²SCAN+rVV10 can choose the wrong magnetic order, or give one to a crystal that really has none."], "caution": "Some of these results are doubtful; see the notes after them.", "values": {"filled_shells": {"N 2p": {"electrons_per_atom": 4.0, "centre_eV": -6.69, "lower_mark_eV": -10.6, "upper_mark_eV": -2.3}, "H 1s": {"electrons_per_atom": 0.5, "centre_eV": -6.53, "lower_mark_eV": -10.0, "upper_mark_eV": -3.6}, "Mn 3d": {"electrons_per_atom": 5.2, "centre_eV": -1.6, "lower_mark_eV": -4.1, "upper_mark_eV": -0.1}, "C 2p": {"electrons_per_atom": 2.4, "centre_eV": -6.11, "lower_mark_eV": -9.1, "upper_mark_eV": -3.4}, "O 2p": {"electrons_per_atom": 4.7, "centre_eV": -5.13, "lower_mark_eV": -9.0, "upper_mark_eV": -2.3}, "Cl 3p": {"electrons_per_atom": 5.7, "centre_eV": -2.58, "lower_mark_eV": -3.7, "upper_mark_eV": -1.7}}, "shares_within_0.3_eV_of_the_valence_band_top_percent": {"Mn 3d": 65, "Cl 3p": 14, "O 2p": 13, "C 2p": 2, "N 2p": 1, "H 1s": 1, "the rest": 4}, "shares_within_0.3_eV_of_the_conduction_band_bottom_percent": {"C 2p": 43, "Mn 3d": 17, "N 2p": 14, "O 2p": 12, "H 1s": 5, "Cl 3p": 1, "the rest": 8}, "shares_of_the_highest_filled_state_percent": {"Mn 3d": 60, "Cl 3p": 21, "O 2p": 13, "C 2p": 1, "H 1s": 1, "N 2p": 1, "the rest": 3}, "shares_of_the_lowest_empty_state_percent": {"C 2p": 45, "N 2p": 16, "Mn 3d": 15, "O 2p": 11, "H 1s": 5, "the rest": 8}}, "structure": {"cell": {"a": 6.235, "b": 11.425, "c": 8.156, "beta": 99.32}, "sites": [["N", "2a", 0.1287, 0, 0.3651], ["N", "2a", 0.391, 0.8729, 0.0588], ["H", "2a", -0.0133, 0.2209, 0.2044], ["H", "2a", 0.0283, 0.783, 0.5989], ["H", "2a", 0.0881, -0.0039, 0.2396], ["H", "2a", 0.173, 0.1319, 0.0141], ["H", "2a", 0.2583, 0.7858, 0.7583], ["H", "2a", 0.266, 0.9585, 0.4224], ["H", "2a", 0.2674, 0.5636, 0.7504], ["H", "2a", 0.2432, 0.9116, 0.0271], ["H", "2a", 0.266, 0.0708, 0.7111], ["H", "2a", 0.2562, 0.2564, 0.7871], ["H", "2a", 0.3223, 0.2541, 0.1031], ["H", "2a", 0.4155, 0.7124, 0.5496], ["H", "2a", 0.4539, 0.1168, 0.095], ["H", "2a", 0.5225, 0.9067, 0.0166], ["Mn", "2a", 0.2766, 0.549, 0.2881], ["C", "2a", 0.0054, 0.5512, 0.5485], ["C", "2a", 0.1184, 0.734, 0.7028], ["C", "2a", 0.1968, 0.6175, 0.6441], ["C", "2a", 0.3308, 0.1753, 0.0293], ["C", "2a", 0.3847, 0.2028, 0.8581], ["C", "2a", 0.4007, 0.768, 0.13], ["O", "2a", 0.0231, 0.0507, 0.6079], ["O", "2a", 0.2423, 0.7231, 0.1811], ["O", "2a", 0.3518, 0.6336, 0.5363], ["O", "2a", 0.4091, 0.0967, 0.7707], ["Cl", "2a", 0.1228, 0.4618, 0.0219], ["Cl", "2a", 0.421, 0.3721, 0.4465]], "relaxed_in": "r²SCAN+rVV10", "starting_structure": "a measured one from the Crystallography Open Database"}, "ground_state": {"method": "r²SCAN+rVV10", "program": "our DFT code", "energy_above_hull_meV_per_atom": 132, "magnetic_order": "antiferromagnetic", "kind_of_order_is_decided_in_this_method": false}, "notes_on_the_results": {"notes": ["What a shell has below the lowest energy that is counted, as in the 2s bands of N, O and F, is left out, so its count can be short. That limit may run through a band here, so the marks and centres of N 2p and H 1s may depend on it.", "The remaining notes are on the crystal's structure and ground state.", "The magnetic order is undecided, since the lowest states are too close to rank with confidence.", "The gap depends on the order: in r²SCAN+rVV10 and on the same k-points, another state, with a net moment of 5.0 μB per formula unit, has a gap that is 0.07 eV narrower."]}, "run_times": {"this_property": ["Our DFT code, r²SCAN+rVV10 single point with density of states (58 atoms, 36 k-points, 315-point k-mesh for the density of states, spin-polarised): 11 min on 16 vCPUs (AMD EPYC)."]}}